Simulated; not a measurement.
{"formula": "CdS", "space_group": "P6_3mc", "property": "the electronic and static permittivities, Born charges and optical vibrations at Γ", "method": {"name": "the dielectric response, starting from the crystal as relaxed in PBE", "program": "our DFT code", "run_in": "PBE", "as_run": ["Our DFT code calculated the response to a field and the vibrations at Γ by perturbation theory in PBE, for the relaxed crystal. The k-mesh may be coarse for the vibrations. It wasn't refined further, since a small error in their forces would change the static permittivity by under 4%."], "by_quantity": ["birefringence: PBE, of the electrons alone, at long wavelengths; in size", "refractive index: PBE, of the electrons alone, at long wavelengths"], "in_general": "Perturbation theory gives the electronic permittivity and, except in most magnets, the Born charges. Where it can't take the ground state's functional, another stands in. Harmonic vibrations give the ions' part. Against measurements, r²SCAN's electronic permittivity was typically 5% off (HSE06's 2%), at worst 31% high or 66% low, and the top frequency 3%. Across 120 crystals, r²SCAN's static permittivity was typically 4% off below 20, and 21% above. Our DFT code gives the electrons' response and force constants. A repeat uses VASP. Our own scripts take slopes where runs give only forces or Berry phases, impose symmetry and sum rules, find the modes, and apply Gonze and Lee's formulas.", "caveats": ["In our tests r²SCAN's ε∞ was 7% above measurement in GaAs, but 29% in Cu₂O, whose band edge has d states."]}, "notes": ["Our DFT code calculated the response to a field and the vibrations at Γ by perturbation theory in PBE, for the relaxed crystal. The k-mesh may be coarse for the vibrations. It wasn't refined further, since a small error in their forces would change the static permittivity by under 4%."], "caution": "Some of these results are doubtful; see the notes after them.", "values": {"electronic_permittivity": 6.09, "static_permittivity": 10.0, "refractive_index": 2.468, "birefringence": 0.015, "lowest_optical_vibration_at_Γ_in_cm⁻¹": 44, "highest_vibration_at_Γ_without_the_longitudinal_shift_in_cm⁻¹": 280, "highest_vibration_at_Γ_with_the_longitudinal_shift_in_cm⁻¹": 280}, "structure": {"cell": {"a": 4.198, "c": 6.826}, "sites": [["Cd", "2b", "1/3", "2/3", 0], ["S", "2b", "1/3", "2/3", 0.377]], "relaxed_in": "PBE", "starting_structure": "a measured one from the Crystallography Open Database"}, "notes_on_the_results": {"notes": ["Electronic permittivity ε∞, with the ions held: 6.07 in the plane of a and b and 6.14 along c, with a mean of 6.09. Well below the gap and above the vibrations, the mean gives a refractive index of 2.468, and the birefringence is 0.015, with the higher index for a field along c. In PBE, whose gaps are usually too narrow, the least direct gap is only 1.11 eV, so the index and the figures that follow from it may be too large. In our tests r²SCAN's ε∞ was 7% above measurement in GaAs, but 29% in Cu₂O, whose band edge has d states.", "Born charges in e, as means over directions: Cd +2.21, S −2.21. For a shift and a field along c they are +2.26 and −2.26.", "Static permittivity, with the ions free and the cell held: 9.79 in the plane of a and b and 10.5 along c, with a mean of 10.0. Of the 3.94 that the ions add to the mean, 2.48 comes from the vibration at 220 cm⁻¹ (kinetic energy 78% S and 22% Cd) and 1.45 from that at 211 cm⁻¹ (78% S and 22% Cd). The polar vibrations' mean frequency, weighted by what each adds and taken over inverse squares, is 216 cm⁻¹.", "Optical vibrations at Γ, without the longitudinal shift, in cm⁻¹: 44 (×2), 129, 211*, 220* (×2), 232 (×2), 280. Those marked * are infrared-active. The lowest one's kinetic energy is 84% Cd and 16% S, and the highest one's 98% S. With the field that a long polar wave brings, the polar vibrations reach 279 cm⁻¹ at most, so the highest frequency is still the 280 of one that isn't polar."], "on_the_method": {"caveats": ["In PBE, whose gaps are usually too narrow, the least direct gap is only 1.11 eV, so the index and the figures that follow from it may be too large."]}}, "run_times": {"this_calculation": ["Our DFT code, PBE DFPT Γ-point phonons, permittivity and Born charges with their ground state (4 atoms, 320 k-points, 1,568-point k-mesh for the field's response in a reduced basis): 3.0 min on 4 vCPUs (Intel Xeon)."]}}